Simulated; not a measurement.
{"formula": "CsRbC2", "space_group": "Pnma", "property": "Bader charges", "method": {"name": "r²SCAN, with Bader's analysis of the density", "program": "our DFT code", "known_error": "In our tests on over 100 crystals, our DFT code's and VASP's mean charges of an element differed by 0.01 e in the median, and by about 0.3 e at most, in perchlorates, where our DFT code's match a calculation with all the electrons."}, "notes": ["A Bader charge is not an oxidation state: in a salt it's usually smaller, and in an alloy it also counts how the atoms share the space.", "Our own script averages the atoms' charges, and gives any maximum of the density on a bond between two like atoms of a non-metal or metalloid to those atoms.", "The remaining notes are on the crystal's structure and ground state.", "The gap in r²SCAN is typically 20 to 30% too narrow, by our tests."], "structure": {"cell": {"a": 8.257, "b": 5.997, "c": 9.51}, "sites": [["Cs", "4c", 0.0292, 0.25, 0.1761], ["Rb", "4c", 0.1387, 0.25, 0.5885], ["C", "8d", 0.2371, 0.6449, 0.3941]], "relaxed_in": "r²SCAN", "starting_structure": "a calculated one from the Materials Project"}, "values": {"mean_charges_e": {"Cs": 0.8, "Rb": 0.8, "C": -0.8}, "mean_basin_volumes_Å3": {"Cs": 40.8, "Rb": 28.9, "C": 23.8}}, "ground_state": {"method": "r²SCAN", "program": "our DFT code", "energy_above_hull_meV_per_atom": 222, "magnetic_order": "none"}, "run_times": {"this_property": ["Our DFT code, r²SCAN single point with Bader charges (16 atoms, 90 k-points): 13 s on 4 vCPUs (AMD EPYC)."]}}